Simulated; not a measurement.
{"formula": "Sc3Fe2Co7", "space_group": "R-3m", "property": "relaxed structure and formation energy", "method": {"name": "r²SCAN", "program": "dft", "known_error": "On magnetic metals in our tests, it missed measured formation enthalpies by 0.08 eV per atom and volumes by 2% on average. Its competing phases and elements may have used any of our builds. Put on one zero, their energies agreed within 0.13 meV per atom in nine of ten, but about one magnetic run in fifty ended in another state."}, "notes": ["A learned potential took the relaxation's first steps, and DFT finished it. No distortion of lower symmetry was looked for, except any that an order of spins or orbitals brings, so the crystal may be unstable against one.", "The hull is built from a list of measured and predicted phases of these elements, in the same method. Most of those were relaxed by a learned potential and then loosely by DFT, which in a few left the potential's cell as it was.", "In our tests the cohesive energies of 22 transition metals missed by 0.4 eV per atom on average, and a compound carries its elements' errors in proportion.", "The states at the Fermi level are averaged over about 0.1 eV.", "A label such as Sc1 counts that element's sites, in the structure's order.", "The formation energy is relative to hcp Sc (ferromagnetic in r²SCAN, unlike the real metal; the moments lower that metal by about 40 meV per Sc atom), ferromagnetic bcc Fe and ferromagnetic fcc Co (lower in r²SCAN than its usual form).", "Our list of phases has no other structure of this formula, so none was compared.", "r²SCAN puts the magnetic metals Cr, Fe and Co too low in energy beside many of their compounds, so one that has been made can seem unstable, most of all where that element is among its competing phases. In our tests, the formation energies of CoSb, Co₂P, Zr₂Co, HfCo₂, FeGe, FeSi and Cr₃Si lay about 0.1 to 0.2 eV per atom above measured ones, but those of Pt's alloys with Cr or Fe (CrPt₃, FePt, FePt₃ and Fe₃Pt) lay about as far below.", "r²SCAN can give a metal moments that are too large, or that the real one lacks, and can choose the wrong order."], "structure": {"cell": {"a": 4.923, "c": 23.162}, "sites": [["Sc", "3a", 0, 0, 0], ["Sc", "6c", 0, 0, 0.1426], ["Fe", "6c", 0, 0, 0.3337], ["Co", "3b", 0, 0, 0.5], ["Co", "18h", 0.1653, 0.8347, 0.2494]], "relaxed_in": "r²SCAN", "before_relaxation": {"source": "a calculated one from the Alexandria database", "space_group": "R-3m", "cell": {"a": 4.878, "c": 23.512}, "sites": [["Sc", "3a", 0, 0, 0], ["Sc", "6c", 0, 0, 0.1408], ["Fe", "6c", 0, 0, 0.3348], ["Co", "3b", 0, 0, 0.5], ["Co", "18h", 0.1638, 0.8362, 0.2494]]}}, "values": {"formation_energy_eV_per_atom": -0.22, "energy_above_hull_meV_per_atom": 42, "cohesive_energy_eV_per_atom": 4.76, "band_gap_eV": 0.0, "states_at_fermi_level_per_eV_per_atom": 0.61, "unenhanced_sommerfeld_coefficient_mJ_per_K2_per_mol_of_atoms": 1.44, "density_g_per_cm3": 6.75, "volume_Å3_per_atom": 13.51, "magnetic_order": "ferromagnetic", "kind_of_order_is_decided_in_this_method": true, "net_moment_μB_per_formula_unit": 14.11, "dimensions_of_bonding": 3, "is_polar": false, "nearest_neighbours_Å": {"Co–Co": 2.39, "Fe–Co": 2.41, "Sc–Co": 2.81, "Sc–Fe": 2.84}, "neighbours": {"Sc1": "6 Fe at 2.84 Å, 12 Co at 3.14 Å and 2 Sc at 3.30 Å", "Sc2": "12 Co (6 at 2.81, 3 at 2.85 and 3 at 2.90 Å) and 4 Sc (3 at 3.05 and 1 at 3.30 Å)", "Fe": "6 Co at 2.41 Å, 3 Sc at 2.84 Å and 3 Fe at 2.84 Å", "Co1": "6 Co at 2.39 Å and 6 Sc at 2.90 Å [icosahedron]", "Co2": "5 Co (1 at 2.39, 2 at 2.44 and 2 at 2.48 Å), 2 Fe at 2.41 Å and 5 Sc (2 at 2.81, 1 at 2.85 and 2 at 3.14 Å) [icosahedron]"}, "lowest_mixture_of_other_formulas": [{"formula": "ScCo2", "space_group": "Fd-3m", "share_of_atoms": 0.5, "formation_energy_eV_per_atom": -0.275, "structure_is_from": "the Materials Project"}, {"formula": "FeCo", "space_group": "Pm-3m", "share_of_atoms": 0.25, "formation_energy_eV_per_atom": -0.219, "structure_is_from": "the Materials Project"}, {"formula": "Sc2FeCo3", "space_group": "R-3m", "share_of_atoms": 0.25, "formation_energy_eV_per_atom": -0.281, "structure_is_from": "Alexandria"}], "energy_above_that_mixture_meV_per_atom": 42}, "notes_on_the_results": {"notes": ["The relaxed crystal is itself among the listed phases, one from Alexandria."]}, "run_times": {"relaxation_and_ground_state": ["The learned potential PET-OMat, first guess at the structure, which DFT may not use (12 atoms): 8 s on 4 vCPUs (AMD EPYC).", "r²SCAN single point, 2 runs (12 atoms, spin-polarised): 30 s (64 k-points) and 48 s (256 k-points, light settings) on 4 vCPUs (AMD EPYC).", "r²SCAN relaxation, 4 runs (spin-polarised): from 14 s (12 atoms, 256 k-points, 2 steps) to 53 s (24 atoms, 128 k-points, 7 steps) on 16 vCPUs (AMD EPYC), summing to 1.8 min.", "r²SCAN single point, 7 runs (12 atoms, 256 k-points, light settings): from 13 s to 49 s (spin-polarised) on 4 vCPUs (AMD EPYC), summing to 3.5 min.", "r²SCAN single point, 6 runs (spin-polarised): from 17 s to 1.7 min (both of those: 24 atoms, 128 k-points, light settings) on 16 vCPUs (AMD EPYC), summing to 3.5 min.", "r²SCAN single point with band energies (12 atoms, 675 k-points, bands at 150 k-points, spin-polarised): 29 s on 16 vCPUs (AMD EPYC).", "Together these used 1.9 vCPU-hours."]}}